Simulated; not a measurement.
{"reaction": "CF3I → CF2I + F", "what": "Loss of F from trifluoroiodomethane as a radical, in the gas", "about": "Each species is calculated as one uncharged molecule in vacuum, in its lowest form found, whatever its form in a real solid, liquid or vapour. Molecules are chosen to fill series, and some have never been made.", "series": ["Loss of F from CF3Z as a radical, in the gas"], "method": {"program": "The DFT code, in Gaussian basis sets, with all electrons and scalar relativity (X2C).", "structures": "Shapes, conformers and spins were searched with the learned potential OrbMol-v2. The lowest few of each spin were then relaxed in PBE0-D3(BJ), which also gave the harmonic vibrations. That used x2c-TZVPPall on C and H, and the energies' basis on other atoms.", "energies": "Single points on those structures, each with a search for lower electronic states, in x2c-TZVPPall (quadruple zeta from K on) with added diffuse functions, and with no counterpoise correction. Open shells are unrestricted, and so is a singlet where that lowers it. Each species has the spin that is lowest in ωB97M-V, which is the main method. ωB97M(2) is a double hybrid.", "CCSD(T)": "On restricted Hartree–Fock orbitals, in x2c-TZVPPall, plus MP2's change on going to x2c-QZVPPall with added diffuse functions. Hf to Hg instead have cc-pwCVTZ-PP and cc-pwCVQZ-PP, with core potentials. The valence is correlated, with any shells just under it, and the rest is frozen. It isn't extrapolated to a complete basis.", "thermal_terms": "An ideal gas at 1 bar, of rigid rotors with PBE0-D3(BJ)'s unscaled harmonic vibrations. The entropy of modes under about 100 cm⁻¹ is damped by Grimme's formula. Only one conformer counts, so entropies and free energies of floppy molecules are rough. All the methods share these terms, and the spin–orbit shift.", "charges_and_bond_orders": "Intrinsic charges and spin populations come from the DFT code's own form of intrinsic atomic orbitals, and bond orders are Wiberg–Mayer indices in similar orbitals.", "spin_orbit_coupling": "Its shift is that of self-consistent two-component PBE0, in a triple-zeta basis with spin–orbit core potentials on heavy atoms. A light degenerate radical has its first-order lowering instead, and a free F, Cl or Br atom has its hydride's shift plus that lowering (an atom's from the DFT code's built-in PBE atom)."}, "check_against_measurements": "On 36 measured main-group bond enthalpies (nearly all to H, halogens or alkyls, and none of them to Ga or In), ωB97M-V is off by a mean of 10 kJ/mol (3.1%), and passes the marks that were set beforehand. Its changes between like molecules are 18% off, and 40 of the 40 clear ones have the right sign. The other methods' mean errors are PBE0-D3(BJ) 4.7% on 39, r²SCAN-D4 5.4% on 39, ωB97M(2) 3.3%, CCSD(T) 3.3% on 38. Cases that the two ωB97M functionals were probably fitted to don't count for those.", "check_of_the_search": "Of 139 random reactions that were searched again, with 2.5 times the effort and other random starts, 0 of 263 species and 2 of 32 saddles came out over 4 kJ/mol lower. The largest fall in a barrier was 41 kJ/mol (13%). The reaction enthalpies moved by a mean of 0.1 kJ/mol (0.04%). That leaves out 1 whose repeat hadn't ended.", "products_less_reactants": {"enthalpy_at_298_K_kJ_per_mol": {"ωB97M-V": 502.6, "PBE0-D3(BJ)": 484.0, "r²SCAN-D4": 484.0, "ωB97M(2)": 498.7, "CCSD(T)": 497.7}, "agreement": "The 5 values agree on its sign. They span 19 kJ/mol, or 4% of ωB97M-V's.", "its_parts_kJ_per_mol": {"ωB97M-V electronic energy": 511.5, "spin–orbit shift": -1.7, "PBE0-D3(BJ) zero-point energy": -12.1, "heating to 298 K": 4.9}, "PBE0-D3(BJ)_entropy_at_298_K_J_per_mol_K": 159, "ωB97M-V_Gibbs_energy_at_1_bar_kJ_per_mol": {"298 K": 455, "500 K": 423, "700 K": 390}, "D3(BJ)_dispersion's_part_of_PBE0's_value_kJ_per_mol": 1.8}, "the_broken_bond_in_PBE0-D3(BJ)": {"ligand": "F", "distances_Å": {"C–F": 1.324}, "bond_order": 0.92, "relaxed_force_constant_N_per_m": 570, "ligand's_intrinsic_charge_e": -0.27, "ligand's_Bader_charge_e": -0.65, "electronic_energy_to_part_the_unrelaxed_fragments_kJ_per_mol": 499, "their_relaxation_afterwards_kJ_per_mol": {"the rest": -7, "the ligand": 0}}, "ceilings_on_the_rate": {"method": "A rough ceiling, as no path was searched: the equilibrium constant, times the rate at which the two products would rejoin if every collision of hard spheres 5 Å across did so, and at most kT/h. A barrier to rejoining, a change of spin or the need to line up makes the real rate lower, perhaps by powers of ten. It's the forward rate alone, in the high-pressure limit, so a small molecule at a reactor's pressure can be far slower, and a surface far faster. The rates aren't checked against measurements, and an error of 10 kJ/mol changes one 8-fold at 300 °C. The methods share their entropies, whose error can be tenfold too, and isn't in the spread.", "200 °C": {"log10_of_the_rate_per_s": {"ωB97M-V": -37.2, "PBE0-D3(BJ)": -35.1, "r²SCAN-D4": -35.1, "ωB97M(2)": -36.7, "CCSD(T)": -36.6}, "spread_across_methods_in_powers_of_ten": 2.1, "in_ωB97M-V": {"set_by": "the products' parting", "ΔH_kJ_per_mol": 504, "log10_of_the_prefactor_of_exp(−ΔH/RT)_per_s": 18.4}}, "300 °C": {"log10_of_the_rate_per_s": {"ωB97M-V": -27.5, "PBE0-D3(BJ)": -25.8, "r²SCAN-D4": -25.8, "ωB97M(2)": -27.2, "CCSD(T)": -27.1}, "spread_across_methods_in_powers_of_ten": 1.7, "in_ωB97M-V": {"set_by": "the products' parting", "ΔH_kJ_per_mol": 504, "log10_of_the_prefactor_of_exp(−ΔH/RT)_per_s": 18.4}}, "400 °C": {"log10_of_the_rate_per_s": {"ωB97M-V": -20.7, "PBE0-D3(BJ)": -19.3, "r²SCAN-D4": -19.3, "ωB97M(2)": -20.4, "CCSD(T)": -20.3}, "spread_across_methods_in_powers_of_ten": 1.4, "in_ωB97M-V": {"set_by": "the products' parting", "ΔH_kJ_per_mol": 504, "log10_of_the_prefactor_of_exp(−ΔH/RT)_per_s": 18.4}}}, "species": [{"species": "CF3I", "name": "trifluoroiodomethane", "formula": "CF3I", "spin": "singlet", "starts_relaxed": {"by the learned potential": 16, "by DFT, until clearly higher": 3}, "in_PBE0-D3(BJ)": {"bonds_to_the_centre": [{"ligand": "F", "count": 3, "distances_Å": {"C–F": 1.324}, "bond_order": 0.92, "relaxed_force_constant_N_per_m": 570, "ligand's_intrinsic_charge_e": -0.27}, {"ligand": "I", "count": 1, "distances_Å": {"C–I": 2.147}, "bond_order": 0.94, "relaxed_force_constant_N_per_m": 211, "ligand's_intrinsic_charge_e": 0.07}], "angles_degrees": {"F–C–F": [109], "F–C–I": [110]}, "centre's_charge_e": {"intrinsic": 0.75, "Bader": 1.81}, "dipole_moment_D": 0.75, "highest_filled_level_eV": -8.29, "orbital_gap_eV": 6.42, "zero_point_energy_kJ_per_mol": 36.9, "entropy_at_298_K_J_per_mol_K": 307, "strongest_harmonic_infrared_bands_[cm⁻¹,km/mol]": [[540, 1], [755, 52], [1081, 572], [1211, 470]], "atoms_Å": "C 0.000 0.000 0.000; F 0.993 -0.714 -0.508; F 0.382 1.266 0.066; F -0.243 -0.431 1.228; I -1.756 -0.189 -1.220"}}, {"species": "CF2I", "name": "difluoroiodocarbon", "formula": "CF2I", "spin": "doublet", "⟨S²⟩_in_ωB97M-V": 0.755, "starts_relaxed": {"by the learned potential": 16, "by DFT, until clearly higher": 3}, "in_PBE0-D3(BJ)": {"bonds_to_the_centre": [{"ligand": "F", "count": 2, "distances_Å": {"C–F": 1.314}, "bond_order": 1.01, "relaxed_force_constant_N_per_m": 610, "ligand's_intrinsic_charge_e": -0.24}, {"ligand": "I", "count": 1, "distances_Å": {"C–I": 2.112}, "bond_order": 1.05, "relaxed_force_constant_N_per_m": 187, "ligand's_intrinsic_charge_e": 0.12}], "angles_degrees": {"F–C–F": [110], "F–C–I": [115]}, "centre's_charge_e": {"intrinsic": 0.37, "Bader": 1.16}, "centre's_intrinsic_spin_population": 0.73, "dipole_moment_D": 0.56, "highest_filled_level_eV": -6.98, "orbital_gap_eV": 4.3, "zero_point_energy_kJ_per_mol": 24.7, "entropy_at_298_K_J_per_mol_K": 307, "strongest_harmonic_infrared_bands_[cm⁻¹,km/mol]": [[279, 1], [551, 14], [637, 38], [1172, 449], [1225, 225]], "atoms_Å": "C 0.000 0.000 0.000; F -1.169 -0.565 0.200; F 0.548 0.304 1.155; I 0.001 1.560 -1.423"}}, {"species": "F", "name": "fluorine atom", "formula": "F", "smiles": "[F]", "spin": "doublet", "⟨S²⟩_in_ωB97M-V": 0.752}], "run_times": ["search over shapes, conformers and spins, with the learned potential OrbMol-v2, 2 runs (4 to 5 atoms): 16 to 19 s each on 4 vCPUs (AMD EPYC).", "PBE0-D3(BJ) relaxations and vibrations, in the DFT code, 3 runs (1 to 5 atoms): 4 to 134 s each on 4 vCPUs (AMD EPYC).", "single points in four functionals, with PBE0's charges and bond orders, in the DFT code, 3 runs (1 to 5 atoms): 3 to 51 s each on 4 vCPUs (AMD EPYC).", "PBE0 single points without and with spin–orbit coupling, in the DFT code, 3 runs (2 to 5 atoms): 3 to 22 s each on 4 vCPUs (AMD EPYC).", "CCSD(T) in a triple-zeta basis, and MP2 in a quadruple-zeta one, in the DFT code, 2 runs (4 to 5 atoms): 13 to 32 s each on 8 vCPUs (AMD EPYC).", "CCSD(T) in a triple-zeta basis, and MP2 in a quadruple-zeta one, in the DFT code (1 atoms): 4 s on 4 vCPUs (AMD EPYC).", "PBE0-D3(BJ) single points of the two unrelaxed fragments, in the DFT code (4 atoms): 6 s on 4 vCPUs (AMD EPYC)."]}